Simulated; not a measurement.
{"formula": "YScAl2", "space_group": "P4/mmm", "property": "surface energy and work function", "of": {"face": "(1 0 0)", "terminations": ["2 Al, with YSc at 1.75 Å beneath it as cut", "YSc, with 2 Al at 1.75 Å beneath it as cut"]}, "method": {"name": "r²SCAN on a slab", "program": "dft", "known_error": "In our r²SCAN tests, work functions were 0.2 eV too low on average and up to 0.7 (37 faces of 16 crystals), and five elements' mean surface energies within 21% of measurement; compounds' are untested."}, "notes": ["The surface stress is rough: in our test on one face of a metal, it went from 0.8 to 1.9 N/m with the mesh and the thickness.", "The cut breaks 16.5 Sc–Al (2.93 Å), 16.5 Y–Al (3.12 Å), 4.1 Sc–Sc (3.50 Å) and 4.1 Y–Y (3.50 Å) bonds per nm², for the two new faces together.", "The slab's two sides differ, so its energy and stress are their means, and any pair of numbers is in the order of the terminations.", "The slab is bare and stoichiometric. A learned potential (PET-OMat) chose its cut and starting positions, from which r²SCAN relaxed it, with its middle held. A reconstruction may have been missed, and no other thickness was tried."], "structure": {"cell": {"a": 3.496, "c": 6.95}, "sites": [["Y", "1a", 0, 0, 0], ["Sc", "1b", 0, 0, 0.5], ["Al", "2h", 0.5, 0.5, 0.2749]], "relaxed_in": "r²SCAN", "starting_structure": "a calculated one from the Alexandria database", "slab": {"atoms": 16, "thickness_A": 14.0, "surface_cell": {"a": 3.5, "b": 6.95, "gamma": 90.0}}}, "values": {"mean_surface_energy_J_per_m2": 1.51, "work_function_eV": [3.94, 3.38], "mean_tensile_surface_stress_averaged_over_directions_N_per_m": 0.9, "outer_atoms_move_out_from_slab_middle_A": [{"Al": -0.16}, {"Sc": -0.04, "Y": -0.02}]}, "ground_state": {"method": "r²SCAN", "program": "dft", "energy_above_hull_meV_per_atom": 35, "magnetic_order": "none"}, "notes_on_the_results": {"notes": ["Another cut of this face gives 1.45 J/m²."]}, "run_times": {"this_property": ["The learned potential PET-OMat, first guess at the structure, which DFT may not use (4 atoms): 13 s on 4 vCPUs (AMD EPYC).", "The learned potential PET-OMat, screening and relaxations of candidate slabs, 3 runs (at most 112 atoms): from 17 s (1 face) to 2.8 min (14 faces) on 16 vCPUs, summing to 3.8 min.", "r²SCAN relaxation in a fixed cell, 3 runs (cell with vacuum): from 25 s (16 atoms, 66 k-points, 4 steps) to 93 s (48 atoms, 24 k-points, 6 steps) on 16 vCPUs (Intel Xeon), summing to 2.7 min.", "r²SCAN relaxation in a fixed cell (8 atoms, 121 k-points, cell with vacuum, 4 steps): 23 s on 4 vCPUs (Intel Xeon).", "r²SCAN single point, 4 runs: from 21 s (8 atoms, 1,296 k-points) to 1.7 min (48 atoms, 48 k-points, cell with vacuum) on 16 vCPUs (Intel Xeon), summing to 3.5 min.", "r²SCAN single point, 4 runs: from 14 s (4 atoms, 2,560 k-points) to 35 s (8 atoms, 1,216 k-points) on 4 vCPUs (Intel Xeon), summing to 1.7 min.", "Together these used 2.8 vCPU-hours.", "These runs were for 4 cuts of its faces together."]}}